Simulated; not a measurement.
{"formula": "Na3Np2NbN6", "space_group": "P-1", "property": "magnetic ground state among collinear orders", "method": {"name": "r²SCAN", "program": "dft", "known_error": "On compounds of Ce, Yb and the actinides in our tests, it told rightly whether a magnet has a net moment or is an antiferromagnet in 29 of 41, and gave moments to 30 of 43 that have no magnetic order."}, "notes": ["The moments are spins alone, and a site's is that within a sphere whose radius is about 0.4 of its atom's shortest bond.", "A label such as Np1 counts that element's sites, in the structure's order.", "The values with spin–orbit coupling rest on a further run, with no atom moved and the spins started along c. All the others leave it out. A small change in an actinide's spin doesn't show that the coupling matters little.", "A partly filled 5f shell has several states in r²SCAN, and a calculation can end in one that is up to 0.1 eV per atom above the lowest, with another gap and another ranking of the magnetic orders. An order of the 5f electrons can distort a crystal far more here than it really does: in our tests it strained a cubic one by 3.5%.", "The moments on neptunium are the spins alone, without the orbital moment, which opposes the spin and is usually as large or larger. The real moments on neptunium, and their order, may be quite different, or they may vanish.", "r²SCAN puts the filled 5f levels of neptunium too high and the empty ones too low, so the real gap may be much wider than r²SCAN's.", "With spin–orbit coupling a gap in r²SCAN is usually too narrow, so it needn't be nearer the real one than the gap without."], "caution": "Some of these results are doubtful; see the notes after them.", "values": {"magnetic_order": "antiferromagnetic", "kind_of_order_is_decided_in_this_method": true, "net_moment_μB_per_formula_unit": 0.0, "site_moments_μB": {"Np1": [2.15, -2.15], "Np2": [1.53, -1.53], "N4": [0.11, -0.11], "N3": [0.04, -0.04], "N1": [0.08, -0.08], "N5": [0.11, -0.11], "N6": [0.09, -0.09]}, "with_spin_orbit": {"sizes_of_spin_moments_μB": {"Np": {"from": 1.36, "to": 1.97}}}, "without_it_on_the_same_k_points": {"sizes_of_spin_moments_μB": {"Np": {"from": 1.53, "to": 2.15}}}}, "structure": {"cell": {"a": 5.848, "b": 6.82, "c": 9.009, "alpha": 77.61, "beta": 78.4, "gamma": 72.49}, "sites": [["Na", "2i", 0.2402, 0.4214, 0.078], ["Na", "2i", 0.2498, 0.7432, 0.7543], ["Na", "2i", 0.2558, 0.0849, 0.4143], ["Np", "2i", 0.2468, 0.5854, 0.4152], ["Np", "2i", 0.2539, 0.9198, 0.0811], ["Nb", "2i", 0.2533, 0.2398, 0.739], ["N", "2i", 0.0029, 0.1202, 0.6848], ["N", "2i", 0.0251, 0.5282, 0.6587], ["N", "2i", 0.0318, 0.2019, 0.9826], ["N", "2i", 0.47, 0.2788, 0.5324], ["N", "2i", 0.479, 0.6381, 0.1783], ["N", "2i", 0.4789, 0.9545, 0.85]], "relaxed_in": "r²SCAN", "starting_structure": "a calculated one from the Alexandria database"}, "ground_state": {"method": "r²SCAN", "program": "dft", "energy_above_hull_meV_per_atom": 9}, "notes_on_the_results": {"notes": ["By their coarse meshes of k-points, the list's energies can be several meV off.", "The crystal's relaxation began in space group C2/m with 12 atoms in the primitive cell, and didn't keep that symmetry.", "Spins are parallel out to 3.34 Å, and opposed in all of the Np2–Np2 pairs at 3.36 Å and in none of the Np1–Np2 pairs at 3.37 Å. The spins form (100) layers 2.8 Å apart, two up and two down.", "This is the lowest state found from 15 collinear starts. The list's distances and energies, per Np, are from rougher runs with fewer k-points, on the structure relaxed from parallel spins. With the two compared states relaxed and with the full k-points, this state lies 13.6 meV per Np below parallel spins. The list leaves out further states, from +27 up. In the list, the states at 0, +0.2 and +85 are metals.", "This order ends lower than in the list, after a relaxation that strains the crystal by up to 1.8% and shifts atoms by up to 0.13 Å.", "The ground state's band edges weren't searched for again with spin–orbit coupling, so its gap with that may be too wide."]}}